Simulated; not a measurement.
{"formula": "LaMg6Ag2", "space_group": "P4/mmm", "property": "orbital make-up of the electronic states", "method": {"name": "r²SCAN, with Löwdin's projections of the states", "program": "our DFT code", "known_error": "In our tests on 61 crystals, our DFT code and VASP agreed within 0.05 eV on a centre and 1 point on a share nine times in ten, but another choice of orbitals often changes a share by 10 to 60% of itself, and typically moves a centre by 0.1 eV, or by 0.3 for an early metal's d and 0.7 for a metal's p."}, "notes": ["Our DFT code projects the states on free atoms' orbitals, made orthogonal by Löwdin's method, and our own script averages over energy, so counts and shares are approximate.", "A shell's centre is the mean energy of the middle 80% of its filled states, over all its element's atoms, and its marks are the means around their 10% and 90% points. Its count includes its share of the bonds, so a formally empty shell has one too.", "Energies are from the Fermi level, and states are counted down to −12 eV, or −17 for La 5d. A shell may have gaps between its marks, so its centre is a mean and needn't be a level. Weight in a distant band can pull a mark far out, and the centre too.", "Densities of states are of both spins, and are converged to about 5%, except beside narrow peaks and in dips. Those at the Fermi level are averaged over about 0.1 eV, so beside a steep edge they take in its tail.", "The d shell of La is wide enough to take in part of the neighbours' states, so its weight in the filled states and at the Fermi level can be too high.", "The f shell of La is empty in the free atom, so its count is mixed in from other states, and its weight in the filled states and at the Fermi level depends much on the projection."], "caution": "Some of these results are doubtful; see the notes after them.", "values": {"filled_shells": {"La 5d": {"electrons_per_atom": 2.4, "centre_eV": -1.59, "lower_mark_eV": -4.9, "upper_mark_eV": -0.2}, "La 4f": {"electrons_per_atom": 0.1, "centre_eV": -1.31, "lower_mark_eV": -5.1, "upper_mark_eV": -0.1}, "Ag 4d": {"electrons_per_atom": 9.8, "centre_eV": -5.2, "lower_mark_eV": -5.7, "upper_mark_eV": -4.6}}, "states_at_the_fermi_level_per_eV_per_atom": 0.52, "mean_states_per_eV_per_atom_in_ranges_from_the_fermi_level": {"−1.5 to 0 eV": 0.45, "−0.3 to 0 eV": 0.51, "0 to 0.3 eV": 0.53, "0 to 1.5 eV": 0.61}, "shares_at_the_fermi_level_percent": {"La 5d": 30, "La 4f": 2, "Ag 4d": 2, "the rest": 66}, "states_at_the_fermi_level_per_eV_per_atom_of_its_element": {"La 5d": 1.38, "La 4f": 0.11, "Ag 4d": 0.048}}, "structure": {"cell": {"a": 4.456, "c": 10.602}, "sites": [["La", "1a", 0, 0, 0], ["Mg", "1b", 0, 0, 0.5], ["Mg", "1d", 0.5, 0.5, 0.5], ["Mg", "4i", 0, 0.5, 0.285], ["Ag", "2h", 0.5, 0.5, 0.1289]], "relaxed_in": "r²SCAN", "starting_structure": "a calculated one from the Alexandria database"}, "ground_state": {"method": "r²SCAN", "program": "our DFT code", "energy_above_hull_meV_per_atom": 38, "magnetic_order": "none"}, "notes_on_the_results": {"notes": ["Within 1.5 eV of the Fermi level the density of states, per eV and atom and averaged over about 0.1 eV, is highest (1.87) at the upper end of that range. Within 1.5 eV of the Fermi level it is lowest (0.33) at −1.25 eV.", "The rest of the states lies in shells that aren't named, such as most elements' outer s, or in no orbital, as between the atoms. At the Fermi level it is so large that the named shells are a poor description. Most metals' empty p shells aren't projected on, so their neighbours' counts and shares take in part of that weight."]}, "run_times": {"this_property": ["Our DFT code, r²SCAN single point with density of states (9 atoms, 256 k-points, 1,575-point k-mesh for the density of states): 15 s on 16 vCPUs (AMD EPYC)."]}}